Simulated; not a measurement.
{"series": "On bare monoclinic HfO₂(-111), one Hf atom takes 2 of an anionic ligand", "what_changes": "the ligand", "about": "These values are gathered from the members' own records, and the series may have further members that aren't given here. A pair of members is compared in the methods that have both. The methods disagree on it if two put it in opposite orders, each by more than any stated margin, and it's otherwise too close to tell if one is within that margin. Signs are counted likewise. A percentage is null where the mean size is within the margin. Agreement between methods doesn't show that they're right.", "quantities": [{"quantity": "the energy to take up the last ligand from its acid, in eV", "methods_and_checks": ["A model of a step in thermal atomic layer etching. Materials and reagents are varied systematically, so this pair needn't be a known or workable etch. Each value is the energy of its equation's right side less the left, so a large positive one is a very unfavourable step. What isn't in square brackets is a gas. Each gas is the one written molecule, though some would condense or form dimers, as those of Al and Ga do strongly. Plane-wave PAW DFT, with no zero-point terms. Learned potentials proposed the structures, r²SCAN+rVV10 converged them, and any other method is a single point on those. RPBE has no dispersion term, so can put a state that dispersion binds, as it does a large adsorbed molecule, far too high. This sort missed our check against whether acetylacetone etches oxide powders continuously, a little or not at all, which tests only an order. Over 9 cases, the energy of an atom's whole removal from one flat face in r²SCAN+rVV10 put 7 of 20 like pairs (35%) in the measured order, where the mark was 75% and chance gives 50%. So these energies alone don't tell which oxides an acid etches. No other acid was tested. Split afterwards, 4 of 6 pairs of one valence were right, but only 3 of the other 14. The likely reason is that these energies lack the entropy of the gas that is used up, and so favour a metal that takes more ligands. With two or more ligands on the atom, one search alone can miss a far lower form. "], "members": [{"member": "CF₃COO", "note": "[Hf with 1 CF₃COO, 1 H] + CF₃COOH → [Hf with 2 CF₃COO, 2 H]. With 2 CF₃COO, 1 of the surface's own O has changed site. That state's energy includes this, on which the methods can differ much. By a learned potential, the surface with 2 CF₃COO on its Hf atom and 2 H on its O atoms is metastable by about 0.8 eV.", "r²SCAN+rVV10": -2.26, "HSE06-D3(BJ)": -2.04, "rev-vdW-DF2": -1.84, "RPBE": -0.51, "ωB97M-V": -2.37}, {"member": "CH₃COO", "note": "[Hf with 1 CH₃COO, 1 H] + CH₃COOH → [Hf with 2 CH₃COO, 2 H]. With 2 CH₃COO, 1 of the surface's own O has changed site. That state's energy includes this, on which the methods can differ much. By a learned potential, the surface with 2 CH₃COO on its Hf atom and 2 H on its O atoms is metastable by about 1.0 eV.", "r²SCAN+rVV10": -2.19, "HSE06-D3(BJ)": -2.11, "rev-vdW-DF2": -1.85, "RPBE": -0.7, "ωB97M-V": -2.23}, {"member": "HCOO", "note": "[Hf with 1 HCOO, 1 H] + HCOOH → [Hf with 2 HCOO, 2 H]. With 2 HCOO, 1 of the surface's own O has changed site. That state's energy includes this, on which the methods can differ much. By a learned potential, the surface with 2 HCOO on its Hf atom and 2 H on its O atoms is metastable by about 0.9 eV.", "r²SCAN+rVV10": -2.04, "HSE06-D3(BJ)": -1.84, "rev-vdW-DF2": -1.65, "RPBE": -0.51, "ωB97M-V": -2.14}, {"member": "Me₂amd", "note": "[Hf with 1 Me₂amd, 1 H] + H(Me₂amd) → [Hf with 2 Me₂amd, 2 H]. With 2 Me₂amd, 1 of the surface's own O has changed site. That state's energy includes this, on which the methods can differ much. Me₂amd is N,N'-dimethylacetamidinate. By a learned potential, the surface with 2 Me₂amd on its Hf atom and 2 H on its O atoms is metastable by about 0.6 eV.", "r²SCAN+rVV10": -1.56, "HSE06-D3(BJ)": -1.6, "rev-vdW-DF2": -1.24, "RPBE": 0.67, "ωB97M-V": -1.7}, {"member": "OCH₃", "note": "[Hf with 1 OCH₃, 1 H] + CH₃OH → [Hf with 2 OCH₃, 2 H]. With 1 OCH₃, a ligand is mainly bonded to a neighbouring Hf atom. With 2 OCH₃, 1 of the surface's own O has changed site. That state's energy includes this, on which the methods can differ much. With 2 OCH₃, a ligand is mainly bonded to a neighbouring Hf atom.", "r²SCAN+rVV10": -1.66, "HSE06-D3(BJ)": -1.57, "rev-vdW-DF2": -1.41, "RPBE": -0.49, "ωB97M-V": -1.73}, {"member": "OiPr", "note": "[Hf with 1 OiPr, 1 H] + iPrOH → [Hf with 2 OiPr, 2 H]. With 1 OiPr, a ligand is mainly bonded to a neighbouring Hf atom. With 2 OiPr, 1 of the surface's own O has changed site. That state's energy includes this, on which the methods can differ much. With 2 OiPr, a ligand is mainly bonded to a neighbouring Hf atom. OiPr is isopropoxide.", "r²SCAN+rVV10": -1.77, "HSE06-D3(BJ)": -1.75, "rev-vdW-DF2": -1.48, "RPBE": -0.25, "ωB97M-V": -1.9}, {"member": "SCH₃", "note": "[Hf with 1 SCH₃, 1 H] + CH₃SH → [Hf with 2 SCH₃, 2 H]. With 2 SCH₃, 1 of the surface's own O has changed site. That state's energy includes this, on which the methods can differ much.", "r²SCAN+rVV10": -1.5, "HSE06-D3(BJ)": -1.62, "rev-vdW-DF2": -1.25, "RPBE": -0.23, "ωB97M-V": -1.56}, {"member": "acac", "note": "[Hf with 1 acac, 1 H] + Hacac → [Hf with 2 acac, 2 H]. With 2 acac, 1 of the surface's own O has changed site. That state's energy includes this, on which the methods can differ much. acac is acetylacetonate. By a learned potential, the surface with 2 acac on its Hf atom and 2 H on its O atoms is metastable by about 0.2 eV. Its own record lists a doubt.", "r²SCAN+rVV10": -2.3, "HSE06-D3(BJ)": -2.31, "rev-vdW-DF2": -1.9, "ωB97M-V": -2.45}, {"member": "acnac", "note": "[Hf with 1 acnac, 1 H] + Hacnac → [Hf with 2 acnac, 2 H]. With 2 acnac, 1 of the surface's own O has changed site. That state's energy includes this, on which the methods can differ much. acnac is 4-iminopent-2-en-2-olate. Its own record lists a doubt.", "r²SCAN+rVV10": -1.92, "HSE06-D3(BJ)": -1.97, "rev-vdW-DF2": -1.56, "ωB97M-V": -2.08}, {"member": "dmae", "note": "[Hf with 1 dmae, 1 H] + Hdmae → [Hf with 2 dmae, 2 H]. With 1 dmae, 1 of the surface's own O has changed site. That state's energy includes this, on which the methods can differ much. With 2 dmae, 1 of the surface's own O has changed site. That state's energy includes this, on which the methods can differ much. dmae is 2-dimethylaminoethoxide. Its own record lists a doubt.", "r²SCAN+rVV10": -2.11, "HSE06-D3(BJ)": -2.12, "rev-vdW-DF2": -1.69, "ωB97M-V": -2.22}, {"member": "hfac", "note": "[Hf with 1 hfac, 1 H] + Hhfac → [Hf with 2 hfac, 2 H]. With 2 hfac, 1 of the surface's own O has changed site. That state's energy includes this, on which the methods can differ much. hfac is hexafluoroacetylacetonate. By a learned potential, the surface with 2 hfac on its Hf atom and 2 H on its O atoms is metastable by about 0.6 eV.", "r²SCAN+rVV10": -2.45, "HSE06-D3(BJ)": -2.28, "rev-vdW-DF2": -1.97, "RPBE": -0.17, "ωB97M-V": -2.49}, {"member": "tfac", "note": "[Hf with 1 tfac, 1 H] + Htfac → [Hf with 2 tfac, 2 H]. With 2 tfac, 1 of the surface's own O has changed site. That state's energy includes this, on which the methods can differ much. tfac is trifluoroacetylacetonate. By a learned potential, the surface with 2 tfac on its Hf atom and 2 H on its O atoms is metastable by about 0.5 eV.", "r²SCAN+rVV10": -2.37, "HSE06-D3(BJ)": -2.3, "rev-vdW-DF2": -1.94, "RPBE": -0.35, "ωB97M-V": -2.46}]}]}